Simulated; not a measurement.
{"formula": "Zr2InC", "space_group": "P6_3/mmc", "property": "surface energy and work function", "of": {"face": "(1 0 -1 0)", "termination": "In (out of Zr2In), with 2 Zr (out of Zr2In) at 0.97 Å and 2 C at 1.94 Å beneath it as cut"}, "method": {"name": "r²SCAN on a slab", "program": "dft", "known_error": "In our r²SCAN tests, work functions were 0.2 eV too low on average and up to 0.7 (37 faces of 16 crystals), and five elements' mean surface energies within 21% of measurement; compounds' are untested."}, "notes": ["The surface stress is rough: in our test on one face of a metal, it went from 0.8 to 1.9 N/m with the mesh and the thickness.", "The cut isn't flat, but goes round some atoms.", "The cut breaks 23.7 Zr–Zr (3.15 to 3.36 Å), 7.9 In–In (3.36 Å), 7.9 Zr–C (2.30 Å) and 7.9 Zr–In (3.18 Å) bonds per nm², for the two new faces together.", "The slab is bare and stoichiometric. A learned potential (PET-OMat) chose its cut and starting positions, from which r²SCAN relaxed it. A reconstruction may have been missed, and no other thickness was tried."], "values": {"surface_energy_J_per_m2": 1.76, "work_function_eV": 3.71, "tensile_surface_stress_averaged_over_directions_N_per_m": 1.5, "outer_atoms_move_out_from_slab_middle_A": {"In": -0.19}}, "structure": {"cell": {"a": 3.363, "c": 15.029}, "sites": [["Zr", "4f", "1/3", "2/3", 0.5824], ["In", "2c", "1/3", "2/3", 0.25], ["C", "2a", 0, 0, 0]], "relaxed_in": "r²SCAN", "starting_structure": "a calculated one from the Materials Project", "slab": {"atoms": 32, "thickness_A": 11.7, "surface_cell": {"a": 3.36, "b": 15.03, "gamma": 90.0}}}, "ground_state": {"method": "r²SCAN", "program": "dft", "energy_above_hull_meV_per_atom": 0, "magnetic_order": "none"}, "run_times": {"this_property": ["The learned potential PET-OMat, first guess at the structure, which DFT may not use (8 atoms): 8 s on 4 vCPUs (Intel Xeon).", "The learned potential PET-OMat, screening and relaxations of candidate slabs, 3 runs (at most 112 atoms): from 50 s (1 face) to 2.8 min (14 faces) on 16 vCPUs (Intel Xeon), summing to 4.5 min.", "r²SCAN relaxation in a fixed cell (8 atoms, 121 k-points, cell with vacuum, 4 steps): 15 s on 4 vCPUs (AMD EPYC).", "r²SCAN relaxation in a fixed cell, 2 runs (32 atoms, 33 k-points, cell with vacuum): 31 s (5 steps) and 2.3 min (6 steps) on 16 vCPUs (AMD EPYC).", "r²SCAN single point, 4 runs (8 atoms): from 18 s (1,445 k-points) to 1.8 min (1,564 k-points) on 4 vCPUs (AMD EPYC), summing to 3.8 min.", "r²SCAN single point, 2 runs (32 atoms, 68 k-points, cell with vacuum): 40 s to 2.1 min each on 16 vCPUs (AMD EPYC).", "Together these used 3.0 vCPU-hours.", "These runs were for 3 cuts of its faces together."]}}